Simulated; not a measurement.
{"formula": "Ir2PtZn6", "space_group": "P6/mmm", "property": "relaxed structure and formation energy", "method": {"name": "r²SCAN", "program": "our DFT code", "known_error": "On alloys and other crystals with few anions or none in our tests, it missed measured formation enthalpies by 0.05 eV per atom and volumes by 1.5% on average. Its competing phases and elements may have used any of our builds. Put on one zero, their energies agreed within 0.13 meV per atom in nine of ten, but about one magnetic run in fifty ended in another state."}, "notes": ["A learned potential took the relaxation's first steps, and DFT finished it. No distortion of lower symmetry was looked for, except any that an order of spins or orbitals brings, so the crystal may be unstable against one.", "The values with spin–orbit coupling rest on a further run, with no atom moved. All the others leave it out. In our tests on six compounds, our DFT code and VASP differed by 0.01 eV per atom on average in the coupling's effect on the formation energy.", "The hull is built from a list of measured and predicted phases of these elements, in the same method. Most of those were relaxed by a learned potential and then loosely by DFT, which in a few left the potential's cell as it was.", "In our tests the cohesive energies of 22 transition metals missed by 0.4 eV per atom on average, and a compound carries its elements' errors in proportion.", "The states at the Fermi level are averaged over about 0.1 eV.", "The formation energy is relative to fcc Ir, fcc Pt and hcp Zn.", "Our list of phases has no other structure of this formula, so none was compared."], "values": {"formation_energy_eV_per_atom": -0.294, "energy_above_hull_meV_per_atom": 83, "cohesive_energy_eV_per_atom": 3.49, "band_gap_eV": 0.0, "states_at_fermi_level_per_eV_per_atom": 0.28, "unenhanced_sommerfeld_coefficient_mJ_per_K2_per_mol_of_atoms": 0.66, "density_g_per_cm3": 13.11, "volume_Å3_per_atom": 13.68, "magnetic_order": "none", "formation_energy_with_spin_orbit_eV_per_atom": -0.278, "band_gap_with_spin_orbit_eV": 0.0, "states_at_fermi_level_with_spin_orbit_per_eV_per_atom": 0.3, "dimensions_of_bonding": 3, "is_polar": false, "nearest_neighbours_Å": {"Zn–Zn": 2.36, "Ir–Ir": 2.75, "Pt–Pt": 2.75}, "neighbours": {"Ir": "2 Ir at 2.75 Å and 12 Zn at 2.76 Å", "Pt": "2 Pt at 2.75 Å and 12 Zn at 2.78 Å", "Zn": "5 Zn (1 at 2.36, 2 at 2.41 and 2 at 2.75 Å), 4 Ir at 2.76 Å and 2 Pt at 2.78 Å"}, "lowest_mixture_of_other_formulas": [{"formula": "Ir4Zn9", "space_group": "I4/mmm", "share_of_atoms": 0.722, "formation_energy_eV_per_atom": -0.305, "structure_is_from": "our own calculations"}, {"formula": "Pt7Zn12", "space_group": "Pbam", "share_of_atoms": 0.211, "formation_energy_eV_per_atom": -0.542, "structure_is_from": "the Materials Project"}, {"formula": "PtZn", "space_group": "P4/mmm", "share_of_atoms": 0.067, "formation_energy_eV_per_atom": -0.632, "structure_is_from": "the Materials Project"}], "energy_above_that_mixture_meV_per_atom": 83}, "structure": {"cell": {"a": 7.184, "c": 2.755}, "sites": [["Ir", "2c", "1/3", "2/3", 0], ["Pt", "1a", 0, 0, 0], ["Zn", "6k", 0.3355, 0, 0.5]], "relaxed_in": "r²SCAN", "before_relaxation": {"source": "a calculated one from the Alexandria database", "space_group": "P6/mmm", "cell": {"a": 7.285, "c": 2.777}, "sites": [["Ir", "2c", "1/3", "2/3", 0], ["Pt", "1a", 0, 0, 0], ["Zn", "6k", 0.3356, 0, 0.5]]}}, "notes_on_the_results": {"notes": ["No lower state came from starting with parallel or opposed spins.", "Its electrons could fill whole bands, but these overlap the next by at least 1.76 eV."]}, "run_times": {"relaxation_and_ground_state": ["The learned potential PET-MAD, first guess at the structure, which DFT may not use (9 atoms): 14 s on 4 vCPUs (AMD EPYC).", "Our DFT code, r²SCAN single point, 11 runs: from 7 s (9 atoms, 325 k-points, light settings) to 34 s (18 atoms, 175 k-points, spin-polarised, light settings) on 4 vCPUs (Intel Xeon), summing to 3.2 min.", "Our DFT code, r²SCAN single point (18 atoms, 234 k-points, spin-polarised, light settings): 20 s on 16 vCPUs (AMD EPYC).", "Our DFT code, r²SCAN relaxation (9 atoms, 378 k-points, 5 steps): 17 s on 4 vCPUs (Intel Xeon).", "Our DFT code, r²SCAN single point with band energies (9 atoms, 504 k-points, bands at 168 k-points): 47 s on 4 vCPUs (Intel Xeon).", "Our DFT code, r²SCAN single point with density of states (9 atoms, 176 k-points, 1,408-point k-mesh for the density of states): 27 s on 4 vCPUs (Intel Xeon).", "Our DFT code, r²SCAN+SOC single point with density of states (9 atoms, 176 k-points, 1,408-point k-mesh for the density of states): 17 s on 16 vCPUs (AMD EPYC).", "Together these used 30 vCPU-minutes."]}}